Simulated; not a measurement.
{"formula": "Sc4MgIn5", "space_group": "P4/mmm", "property": "a calculation that gave no result", "of": {"calculation": "magnetocrystalline anisotropy", "settings": {"functional": "r2SCAN", "self-consistent": false}}, "method": {"name": "magnetocrystalline anisotropy, for the crystal as relaxed in r²SCAN", "program": "dft"}, "notes": ["The remaining notes are on the crystal's structure and ground state.", "r²SCAN can give a metal moments that are too large, or that the real one lacks, and can choose the wrong order."], "caution": "The crystal's structure or ground state is in some doubt; see the notes after the results.", "structure": {"cell": {"a": 3.199, "c": 21.822}, "sites": [["Sc", "2g", 0, 0, 0.2008], ["Sc", "2g", 0, 0, 0.4004], ["Mg", "1a", 0, 0, 0], ["In", "1d", 0.5, 0.5, 0.5], ["In", "2h", 0.5, 0.5, 0.1003], ["In", "2h", 0.5, 0.5, 0.3004]], "relaxed_in": "r²SCAN", "starting_structure": "a calculated one from the Alexandria database"}, "ground_state": {"method": "r²SCAN", "program": "dft", "energy_above_hull_meV_per_atom": 51, "magnetic_order": "antiferromagnetic", "kind_of_order_is_decided_in_this_method": false}, "notes_on_the_results": {"notes": ["The anisotropy is not settled, since the spins' response to spin–orbit coupling could not be solved.", "The remaining notes are on the crystal's structure and ground state.", "The magnetic order is undecided, since the lowest states are too close to rank with confidence."]}, "run_times": {"this_calculation": ["r²SCAN single point with force-theorem magnetic anisotropy, stopped by an error (10 atoms, 162 k-points, spin-polarised): 45 s on 16 vCPUs (AMD EPYC)."]}}